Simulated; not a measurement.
{"formula": "Ni(VO)2(PO4)2·4H2O", "space_group": "I4/m", "property": "band gap and magnetic moments under pressure", "method": {"name": "r²SCAN+U (U = 2.4 eV on Ni and 1 eV on V), from cells of slightly less and more volume with the shape and atoms relaxed, at 0 K", "program": "dft", "known_error": "In our tests of r²SCAN on nine mostly stiff crystals without moments, the gap's dE/d ln V was on average 1.0 eV from the measured one and its dE/dP 7 meV per GPa, though a soft crystal's error per GPa can be many times that, and those tests say nothing of a magnet's slopes."}, "notes": ["The remaining notes are on the crystal's structure and ground state.", "In our tests on oxides, the gap in r²SCAN with a U missed measured ones by 0.5 eV on average, and was about as often too wide as too narrow.", "r²SCAN+U can choose the wrong magnetic order, or give one to a crystal that really has none."], "caution": "Some of these results are doubtful; see the notes after them.", "structure": {"cell": {"a": 6.242, "c": 13.286}, "sites": [["Ni", "2a", 0, 0, 0], ["V", "4e", 0, 0, 0.2758], ["H", "16i", 0.1505, 0.3177, 0.4405], ["P", "4d", 0, 0.5, 0.25], ["O", "4e", 0, 0, 0.1551], ["O", "8h", 0.2005, 0.7407, 0], ["O", "16i", 0.0257, 0.3026, 0.3184]], "relaxed_in": "r²SCAN+U (U = 2.4 eV on Ni and 1 eV on V)", "starting_structure": "a calculated one from the Materials Project"}, "values": {"gap_slope_with_pressure_meV_per_GPa": 11.4, "gap_slope_with_log_volume_eV": -0.9, "least_direct_gap_slope_with_log_volume_eV": -0.57, "log_moment_slope_with_log_volume": 0.13, "hydrostatic_bulk_modulus_GPa": 79.3}, "ground_state": {"method": "r²SCAN+U", "program": "dft", "energy_above_hull_meV_per_atom": 0, "band_gap_eV": 2.19, "magnetic_order": "ferromagnetic", "kind_of_order_is_decided_in_this_method": false}, "notes_on_the_results": {"notes": ["With 2% less and more volume (steps of 0.02 in ln V), and the shape and atoms relaxed, in the same magnetic order, the pressure changes by +1.65 and −1.53 GPa, which is a bulk modulus of 79.3 GPa. Each 1% of volume changes a by 0.28% and c by 0.43%.", "The r²SCAN+U gap changes by +20 meV when squeezed and by −16 meV when stretched, so dE/d ln V is −0.90 eV and dE/dP is 11.4 meV per GPa.", "The least direct gap changes by +12 meV when squeezed and by −11 meV when stretched, so its dE/d ln V is −0.57 eV and its dE/dP is 7.2 meV per GPa.", "The integral of the spin density's size, which is 0.17 μB per atom, changes by −0.25% when squeezed and by +0.26% when stretched, so d ln m/d ln V is 0.13. The net moment doesn't change.", "A slope of under 1 eV in the volume is within the method's error, so even its sign is unsure.", "The remaining notes are on the crystal's structure and ground state.", "The magnetic order is undecided, since the lowest states are too close to rank with confidence.", "The gap depends on the order: in r²SCAN+U and on the same k-points, another state, with opposed spins and no net moment, has a gap that is 0.20 eV wider."]}, "run_times": {"this_property": ["r²SCAN+U relaxation in a fixed cell, 5 runs (27 atoms, 144 k-points, spin-polarised): from 28 s (2 steps) to 30 s (5 steps) on 16 vCPUs (AMD EPYC), summing to 2.5 min.", "r²SCAN+U single point with band energies, 3 runs (27 atoms, 144 k-points, bands at 38 k-points, spin-polarised): 18 to 28 s each on 16 vCPUs (AMD EPYC), summing to 66 s.", "Together these used 57 vCPU-minutes."]}}